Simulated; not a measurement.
{"formula": "CuMo2SbO8", "space_group": "C2/c", "property": "effective masses", "method": {"name": "r²SCAN without spin–orbit coupling or phonons, as the bare bands' conductivity masses, averaged over each edge's carriers at 300 K", "program": "The DFT code and BoltzTraP2 26.3.1"}, "notes": ["A carrier's mass is the harmonic mean over directions.", "The distance to the next band is the least at one k-point, among the states within 0.1 eV of the edge.", "Spin–orbit coupling on its heavy atoms can change the masses markedly.", "Coordinates of k are in the reciprocal axes of the conventional cell.", "The remaining notes are on the crystal's structure and ground state.", "r²SCAN binds monovalent Cu in oxides too weakly against divalent Cu and the metal, by about 0.1 eV for each Cu atom in our test against measurement. So it makes Cu₂O unstable against CuO and Cu, though the real one is stable.", "r²SCAN puts Cu's and Ag's filled d levels too high, so such a compound's gap is typically 0.8 to 1.5 eV too narrow, and can close."], "caution": "Some of these results are doubtful; see the notes after them.", "values": {"electron_mass_mₑ": 2.2, "electron_masses_by_direction_mₑ": {"at 3° from c": 1.1, "along b": 2.5, "at 3° from the normal to the bc plane": 17}, "electron_density_of_states_mass_mₑ": 4.6, "effective_density_of_conduction_states_at_300_K_per_cm3": 2.5e+20, "conduction_bottom_at": "near k = (0.11, 0.24, 0)", "distance_to_the_next_conduction_band_eV": 0.0, "hole_mass_mₑ": 7.4, "hole_masses_by_direction_mₑ": {"at 3° from the normal to the ab plane": 6.1, "along b": 6.5, "at 3° from a": 11}, "hole_density_of_states_mass_mₑ": 9.6, "effective_density_of_valence_states_at_300_K_per_cm3": 7.5e+20, "valence_top_at": "near k = (1, 0.46, 0)", "distance_to_the_next_valence_band_eV": 0.0}, "structure": {"cell": {"a": 21.811, "b": 4.907, "c": 5.561, "beta": 100.56}, "sites": [["Cu", "4c", 0.25, 0.25, 0], ["Mo", "8f", 0.1379, 0.2425, 0.2758], ["Sb", "4e", 0, 0.6915, 0.25], ["O", "8f", 0.0525, 0.4108, 0.1179], ["O", "8f", 0.1049, 0.0365, 0.4834], ["O", "8f", 0.1613, 0.4583, 0.9512], ["O", "8f", 0.2112, 0.0823, 0.2802]], "relaxed_in": "r²SCAN", "starting_structure": "a measured one from the Crystallography Open Database"}, "ground_state": {"method": "r²SCAN", "program": "dft", "energy_above_hull_meV_per_atom": 4, "magnetic_order": "none"}, "notes_on_the_results": {"notes": ["The gap of these bands, 0.76 eV, is well under HSE06's with spin–orbit coupling, 1.51, so their edges may be other states than the real ones, or have other shapes."], "on_the_method": {"known_error": "We have no test on bands as narrow as its holes', whose masses depend strongly on the functional, and whose real carriers often hop as small polarons."}}, "run_times": {"this_property": ["r²SCAN single point with band energies, 6 runs (24 atoms, 100 k-points): from 7 s (bands at 2 k-points) to 35 s (bands at 320 k-points) on 16 vCPUs (AMD EPYC), summing to 2.3 min.", "BoltzTraP2, band interpolation and Boltzmann transport (24 atoms, 8 bands, 564 irreducible k-points): 7 s on 4 vCPUs (AMD EPYC).", "Together these used 38 vCPU-minutes."]}}